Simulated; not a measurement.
{"formula": "CsCo(SeO4)2", "space_group": "P-1", "property": "refractive index and optical absorption", "method": {"name": "r²SCAN+U by independent particles, moved to HSE06's gap, without excitons, local fields, phonons or spin–orbit coupling", "program": "dft", "known_error": "We have no test on magnets, and in our tests on 54 other crystals with direct gaps over 1.2 eV, it missed the refractive index measured below the gap by 3% on average."}, "notes": ["In a magnet one shift for all transitions is crude, and those within an ion's own shell, which colour many such crystals, are missing.", "The onsets share the error of HSE06's gap. In our tests on 44 magnetic insulators of 3d metals, HSE06 missed the measured gap, mostly an edge of absorption, by 0.7 eV on average, and was usually too wide.", "Coordinates of k are in the reciprocal axes of the conventional cell.", "The remaining notes are on the crystal's structure and ground state.", "The crystal's structure is within 0.1 Å of space group P-3.", "In our tests on oxides, the gap in r²SCAN with a U missed measured ones by 0.5 eV on average, and was about as often too wide as too narrow.", "r²SCAN+U can choose the wrong magnetic order, or give one to a crystal that really has none.", "With a U, an order of the d orbitals can distort a crystal far more than it really does."], "caution": "The crystal's structure or ground state is in some doubt; see the notes after the results.", "structure": {"cell": {"a": 4.968, "b": 5.014, "c": 9.105, "alpha": 89.82, "beta": 89.72, "gamma": 60.32}, "sites": [["Cs", "1a", 0, 0, 0], ["Co", "1b", 0, 0, 0.5], ["Se", "2i", 0.3335, 0.3367, 0.6875], ["O", "2i", 0.0388, 0.2991, 0.6297], ["O", "2i", 0.3047, 0.6624, 0.6284], ["O", "2i", 0.3324, 0.9596, 0.3685], ["O", "2i", 0.333, 0.3371, 0.8655]], "relaxed_in": "r²SCAN+U (U = 2.3 eV on Co)", "starting_structure": "a calculated one, made by putting other elements into a structure from the Materials Project or the Crystallography Open Database and relaxing it with the learned potential PET-OMat"}, "values": {"refractive_index_at_long_wavelengths": 1.81, "electronic_permittivity": 3.27, "refractive_index_at_589_nm": 1.89, "refractive_index_at_589_nm_by_polarisation": {"at 31° from c": 1.85, "at 38° from b": 1.87, "at 21° from a": 1.94}, "birefringence_at_long_wavelengths": 0.058, "birefringence_at_589_nm": 0.092, "abbe_number": 11, "onset_of_direct_absorption_at_1_per_μm_eV": 2.94, "onset_above_band_gap_eV": 0.12, "onset_of_direct_absorption_at_10_per_μm_eV": 3.23, "direct_absorption_at_589_nm_per_μm": 0, "efficiency_of_an_ideal_solar_cell_0.5_μm_thick_by_direct_absorption_percent": 5.2}, "ground_state": {"method": "r²SCAN+U", "program": "dft", "energy_above_hull_meV_per_atom": 9, "magnetic_order": "ferromagnetic", "kind_of_order_is_decided_in_this_method": false}, "notes_on_the_results": {"notes": ["Every transition is moved up by 1.25 eV, which makes the least direct gap 2.90 eV, as in HSE06. The band gap in HSE06 is 2.82 eV, and without a phonon or the flip of a spin nothing is absorbed between the two.", "The transition across r²SCAN+U's least direct gap, at a point near k = (0.44, 0.38, −0.29), is forbidden or nearly so: its Kane energy 2|p|²/m is under 0.01 eV. No transition at that point up to 3.0 eV higher has a mean Kane energy of 1 eV.", "Some polarisation reaches 1 per μm at 2.92 eV, and at 3.10 eV all of them do, a spread of 0.18 eV. The first polarisation lies at 36° from a and the last at 48° from b, 72° apart.", "Up to 10 eV, the mean ε₂, smoothed by 0.1 eV, has peaks of 2.3 at 3.5 eV, 1.5 at 4.2 eV, 1.4 at 5.3 eV and 2.0 at 7.5 eV.", "Sunlight (AM1.5G) offers 2.9 mA/cm² above the band gap of 2.82 eV, of which a film 500 nm thick on a mirror, with no reflection at its front, absorbs 2.2 by direct transitions. With only the radiative loss of a perfect absorber with that gap, a film's efficiency would be 5.2%.", "The remaining notes are on the crystal's structure and ground state.", "The crystal's relaxation began in space group P-3 with 12 atoms in the primitive cell, and didn't keep that symmetry.", "Another structure of this formula, one built by analogy with a form of CsMnSe₂O₈, in space group C2/m, lies 5 meV per atom below the crystal.", "The magnetic order is undecided, since the lowest states are too close to rank with confidence."]}, "run_times": {"this_property": ["HSE06 single point with band energies (12 atoms, 32 k-points, bands at 7 k-points, spin-polarised): 32 s on 16 vCPUs (AMD EPYC).", "r²SCAN+U single point with independent-particle optics (12 atoms, 224 k-points, 101 bands, k·p interpolation between the k-points, spin-polarised): 46 s on 16 vCPUs (AMD EPYC).", "r²SCAN+U single point with independent-particle optics (12 atoms, 224 k-points, 1 k-point for the optics, 24 empty bands, spin-polarised): 43 s on 16 vCPUs (AMD EPYC).", "Together these used 32 vCPU-minutes."]}}